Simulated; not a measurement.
{"formula": "Cu3AsS4", "space_group": "Pmn2_1", "property": "vacancy", "of": {"defect": "S vacancy", "site": ["S", "2a", 0, 0.1575, 0.3719], "charge": 0}, "method": {"name": "r²SCAN supercell, relaxed in a fixed cell", "program": "dft", "known_error": "In 25 pure metals the vacancy's energy was 0.3 eV from the measured one on average and up to 1.1 eV off, and five vacancies other than O's in compounds with a gap were 0.2 to 1.1 eV too low; no alloy or metallic compound was checked, and of magnetic compounds only two oxides, whose O vacancies were 0.3 and 0.9 eV too high."}, "notes": ["It is in a supercell of 64 atoms that repeats every 11.5 Å.", "Only the neutral defect was calculated, though in a crystal with a gap a charged one may cost less.", "An element's sites are numbered in the order in which the structure lists them.", "The remaining notes are on the crystal's structure and ground state.", "r²SCAN puts Cu's and Ag's filled d levels too high, so such a compound's gap is typically 0.6 to 1.1 eV too narrow, and can close."], "caution": "Some of these results are doubtful; see the notes after them.", "structure": {"cell": {"a": 7.373, "b": 6.407, "c": 6.127}, "sites": [["Cu", "2a", 0, 0.1595, 0], ["Cu", "4b", 0.2494, 0.3285, 0.5047], ["As", "2a", 0, 0.83, 0.498], ["S", "2a", 0, 0.1575, 0.3719], ["S", "2a", 0, 0.8268, 0.8646], ["S", "4b", 0.2489, 0.6626, 0.3747]], "relaxed_in": "r²SCAN", "starting_structure": "a measured one from the Crystallography Open Database"}, "values": {"formation_energy_with_its_atom_put_in_its_element_eV": 0.9, "the_same_with_no_atom_moved_eV": 1.86, "element_as": "orthorhombic S₈ (space group Fddd)", "change_of_net_moment_muB": 0.0}, "ground_state": {"method": "r²SCAN", "program": "dft", "energy_above_hull_meV_per_atom": 24, "magnetic_order": "none"}, "notes_on_the_results": {"notes": ["Of the sites that DFT relaxed, the cheapest is S1.", "Relaxing moves the nearest atoms: 1 As by 0.27 Å inwards; 3 Cu by 0.58 Å outwards on average. The distances that shorten by 0.4 Å or more, to under 3.6 Å, are 6 Cu–Cu from 3.72 to 3.24 Å and 1 Cu–S from 3.85 to 3.33 Å.", "The crystal's gap in r²SCAN is 0.16 eV, and the vacancy leaves no level deep in it, and no free electrons or holes. Its filled levels lie in the valence band or near it, so any electrons that it frees lie that low, which doesn't rule out a deep donor.", "A learned potential (PET-OMat) gave DFT its first guesses, and found no other low minimum by pushing the atoms around this vacancy. From the undistorted crystal, DFT reached the same energy. Also relaxed: S2, 0.17 eV higher (its largest move is Cu's 0.47 Å and its shortest new contact is Cu–Cu at 3.23 Å); S3, 0.18 eV higher (its largest move is Cu's 0.61 Å and its shortest new contact is Cu–Cu at 3.10 Å).", "The crystal lies above a mixture that has elemental S, so S's chemical potential in it may be above the element's, which would raise the energy by as much."]}, "run_times": {"this_property": ["The learned potential PET-OMat, relaxations of a supercell with a vacancy (63 atoms, 3 defect positions): 52 s on 16 vCPUs (Intel Xeon).", "r²SCAN relaxation in a fixed cell, 8 runs (2×2×2 k-mesh): from 36 s (63 atoms, 5 steps) to 82 s (63 atoms, 7 steps) on 16 vCPUs (AMD EPYC), summing to 7.3 min.", "r²SCAN single point, 18 runs (63 atoms): from 27 s (2×2×2 k-mesh) to 1.8 min (45 k-points) on 16 vCPUs (AMD EPYC), summing to 16 min.", "r²SCAN single point, 2 runs (16 atoms): 23 s (32 k-points) and 84 s (180 k-points) on 4 vCPUs (AMD EPYC).", "Together these used 6.5 vCPU-hours.", "Its runs, timed or not, include those on the perfect crystal, but not any shared ones behind its element's energy."]}}